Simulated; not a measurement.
{"formula": "Y8Pd2Au", "space_group": "C2/m", "property": "electric field gradients and quadrupole couplings", "method": {"name": "r²SCAN", "program": "our DFT code", "known_error": "These runs use our DFT code's usual PAW data, as the ground state did."}, "notes": ["The gradients are for atoms at rest. Vzz is the tensor's principal value of largest size. A coupling is the size of eQVzz/h, for the isotope's tabulated quadrupole moment Q (Stone, IAEA, INDC(NDS)-0833, 2021). A site's number counts its element's sites in the structure's order.", "Spin–orbit coupling is left out, which can move the gradients at and beside Au. In our tests it moved some heavy elements' by next to nothing, and Bi's in Bi₂Se₃ by over half.", "The gradients are those of the magnetic state, whose order, uneven filling of the orbitals or slight distortion can give a site a gradient or an asymmetry that the structure's symmetry forbids. Where it makes a site's atoms differ, the largest is given. An NQR line leaves out the hyperfine field of that order, which would split it."], "caution": "Some of these results are doubtful; see the notes after them.", "values": {"sites": {"Y1": {"Vzz_1e21_V_per_m2": -3.82, "asymmetry": 0.8}, "Y2": {"Vzz_1e21_V_per_m2": -3.5, "asymmetry": 0.04}, "Y3": {"Vzz_1e21_V_per_m2": -2.92, "asymmetry": 0.24}, "Y4": {"Vzz_1e21_V_per_m2": 2.6, "asymmetry": 0.38}, "Pd": {"Vzz_1e21_V_per_m2": -11.7, "asymmetry": 0.8, "isotope": "105Pd", "quadrupole_coupling_size_MHz": 186, "highest_NQR_line_MHz": 50.9}, "Au": {"Vzz_1e21_V_per_m2": -5.35, "asymmetry": 0.99, "isotope": "197Au", "quadrupole_coupling_size_MHz": 70.8, "highest_NQR_line_MHz": 40.7}}}, "structure": {"cell": {"a": 17.877, "b": 5.144, "c": 6.775, "beta": 106.83}, "sites": [["Y", "4i", 0.0916, 0, 0.4577], ["Y", "4i", 0.1721, 0, 0.9879], ["Y", "4i", 0.2969, 0, 0.6658], ["Y", "4i", 0.4658, 0, 0.2133], ["Pd", "4i", 0.32, 0, 0.2729], ["Au", "2a", 0, 0, 0]], "relaxed_in": "r²SCAN", "starting_structure": "a calculated one from the Alexandria database"}, "ground_state": {"method": "r²SCAN", "program": "our DFT code", "energy_above_hull_meV_per_atom": 67, "magnetic_order": "ferromagnetic"}, "notes_on_the_results": {"notes": ["By Löwdin's projections in our DFT code, Au's d orbitals hold 9.56 electrons, and dxy + dx²−y² − (dxz + dyz)/2 − dz² is 0.00, with z along the axis of Vzz. These counts move charge from anions to cations, so they compare only between sites with like neighbours, and to about 0.03 electron. A positive imbalance makes Vzz more positive, but uneven p orbitals, which aren't counted, often outweigh it.", "The gradient at Pd is what is left of large parts that cancel. In our repeats of gradients over 0.3 × 10²¹ V/m² that passed our other checks, our DFT code's and VASP's sizes differed by over a quarter at 3 of 36 sites of Pd.", "The gradient at Au is less sure than the known error says. Those of linear gold(I) were 11 to 38% too small, and those of square-planar gold(III) up to 1.9 mm/s off, most of all where the measured one is near zero.", "At Y1, Y2, Y3, Y4 and Pd, a coarser mesh of k-points may change the gradient by up to a quarter, or by 0.04 × 10²¹ V/m² where it is small.", "Where the asymmetry is near 1, Vzz's sign and axis say little.", "The remaining notes are on the crystal's structure and ground state.", "DFT often gives a metal weak moments that the real one lacks, so this one's may not be real."]}, "run_times": {"this_property": ["Our DFT code, r²SCAN single point with electric field gradients (11 atoms, 800 k-points, spin-polarised): 6.0 min on 16 vCPUs (Intel Xeon).", "Our DFT code, r²SCAN single point with electric field gradients on a coarser k-mesh as a check (11 atoms, 320 k-points, spin-polarised): 2.6 min on 16 vCPUs (Intel Xeon).", "Our DFT code, r²SCAN single point (11 atoms, 320 k-points, spin-polarised): 85 s on 16 vCPUs (AMD EPYC).", "Together these used 2.7 vCPU-hours."]}}